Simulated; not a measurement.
{"formula": "BaMnO3", "space_group": "P6_3/mmc", "property": "electronic permittivity and Born charges", "method": {"name": "HSE06 perturbation theory, with the ions held, on the structure from r²SCAN+U (U = 1.7 eV on Mn), in its magnetic order and averaged over that order's domains", "program": "dft", "known_error": "In our tests of HSE06 on 15 magnetic insulators, beside four in which it gave no value or didn't finish, the electronic permittivity was typically 6% from the measured one, and no crystal's mean error was much over 10%, except in two compounds of Eu, whose values were 20 and 51% too high."}, "notes": ["The indices and the reflectance, at normal incidence, hold well below the gap and above the vibrations, and the polarisability is by Clausius and Mossotti's relation. A single permittivity is a mean over directions, and the single index and the reflectance follow from the mean electronic permittivity. The principal indices are listed lowest first, and the birefringence is their spread.", "Tensors have x along a and y in the plane of a and b, and a Born tensor is that of the atom at its site's listed position, with a row for each direction of the field.", "The structure's stability wasn't tested in HSE06.", "The remaining notes are on the crystal's structure and ground state.", "In our tests on oxides, the gap in r²SCAN with a U missed measured ones by 0.5 eV on average, and was about as often too wide as too narrow.", "r²SCAN+U can choose the wrong magnetic order, or give one to a crystal that really has none."], "caution": "Some of these results are doubtful; see the notes after them.", "structure": {"cell": {"a": 5.715, "c": 4.842}, "sites": [["Ba", "2c", "1/3", "2/3", 0.25], ["Mn", "2a", 0, 0, 0], ["O", "6h", 0.8517, 0.7034, 0.25]], "relaxed_in": "r²SCAN+U (U = 1.7 eV on Mn)", "starting_structure": "a measured one from the Crystallography Open Database"}, "values": {"electronic_permittivity": 4.54, "refractive_index": 2.13, "principal_refractive_indices": [1.954, 1.954, 2.448], "birefringence": 0.494, "reflectance_below_the_gap": 0.131, "electronic_polarisability_Å3_per_formula_unit": 8.85, "electronic_permittivity_tensor": [[3.82, 0, 0], [0, 3.82, 0], [0, 0, 5.99]], "born_charges_e": [{"site": "Ba", "mean": 2.99, "tensor": [[3.17, 0, 0], [0, 3.17, 0], [0, 0, 2.62]]}, {"site": "Mn", "mean": 3.48, "tensor": [[1.99, 0, 0], [0, 1.99, 0], [0, 0, 6.48]]}, {"site": "O", "mean": -2.16, "tensor": [[-1.27, 0, 0], [0, -2.17, 0], [0, 0, -3.04]]}]}, "ground_state": {"method": "r²SCAN+U", "program": "dft", "energy_above_hull_meV_per_atom": 0, "magnetic_order": "antiferromagnetic"}, "notes_on_the_results": {"notes": ["The field's k-mesh was a little too coarse. So HSE06's response is corrected by half of the change that PBEsol+U shows from that mesh to a converged one, since HSE06's electronic permittivity changed by about that share in our tests. Uncorrected, the mean electronic permittivity is 4.52."]}, "run_times": {"this_property": ["HSE06 single point (20 atoms, 18 k-points, spin-polarised): 24 s on 16 vCPUs (AMD EPYC).", "HSE06 DFPT permittivity and Born charges with their ground state (20 atoms, 18 k-points, spin-polarised): 12 min on 32 vCPUs (AMD EPYC).", "PBEsol+U single point, 2 runs (20 atoms, spin-polarised): 11 s (36 k-points) and 23 s (144 k-points) on 4 vCPUs (AMD EPYC).", "PBEsol+U single point with band energies, 2 runs (20 atoms, 144 k-points, spin-polarised): 10 s (bands at 4 k-points) and 19 s (bands at 72 k-points) on 16 vCPUs (AMD EPYC).", "PBEsol+U DFPT permittivity and Born charges with their ground state, 2 runs (20 atoms, spin-polarised): 42 s (18 k-points) and 3.2 min (60 k-points, 240-point k-mesh for the field's response in a reduced basis) on 16 vCPUs (AMD EPYC).", "Together these used 7.9 vCPU-hours."]}}